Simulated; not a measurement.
{"formula": "SrAc2HfO6", "space_group": "R3", "property": "spin–orbit splittings at the band edges", "method": {"name": "r²SCAN with spin–orbit coupling", "program": "dft", "known_error": "In our tests on 11 semiconductors with no atom heavier than tellurium, r²SCAN's split-off energies were typically 5% under the measured ones (in Carrier and Wei, arXiv:cond-mat/0403409), while its gaps are usually too narrow, and its spin splittings have had only one test against measurement (Sakano et al., arXiv:1205.3005)."}, "notes": ["The bands, and so the gap, were made self-consistent with spin–orbit coupling, with no atom moved.", "Coordinates of k are in the reciprocal axes of the conventional cell.", "The remaining notes are on the crystal's structure and ground state.", "The gap in r²SCAN is typically 20 to 30% too narrow, by our tests."], "structure": {"cell": {"a": 6.138, "c": 15.117}, "sites": [["Sr", "3a", 0, 0, 0], ["Ac", "3a", 0, 0, 0.2333], ["Ac", "3a", 0, 0, 0.7327], ["Hf", "3a", 0, 0, 0.5072], ["O", "9b", 0.0255, 0.7494, 0.5993], ["O", "9b", 0.0713, 0.3437, 0.1084]], "relaxed_in": "r²SCAN", "starting_structure": "a calculated one from the Alexandria database"}, "values": {"r²SCAN_gap_without_the_coupling_eV": 4.42, "r²SCAN_gap_with_the_coupling_eV": 4.35, "valence_top_at": "near k = (0.54, −0.43, 0.69)", "conduction_bottom_at": "near k = (0.01, 0.01, 0)", "valence_spin_splitting_meV": 70, "conduction_spin_splitting_meV": 5, "conduction_spin_splitting_coefficient_α_eV_Å": 0.23}, "ground_state": {"method": "r²SCAN", "program": "dft", "energy_above_hull_meV_per_atom": 54, "magnetic_order": "none"}, "notes_on_the_results": {"notes": ["Without the coupling, neither edge is a threefold level that lies clear of the other bands, so no split-off energy is given.", "Spins at the valence edge: the band's two branches lie 70 meV apart. The edge lies 0.176 Å⁻¹ from the zone-boundary point k = (0, 0.5, 1), where time reversal makes them meet, and 36 meV higher than the band there. The mean of the two branches is higher at the edge too, and without the coupling the edge already lies 0.17 Å⁻¹ from that point. So it has been moved by something besides the splitting, and no linear coefficient describes it. Close to that point the band's branches part by 2αk, with α of 0.39 eV Å roughly along [1 0 0] and next to nothing across it, which doesn't count as the edge's.", "Spins at the conduction edge: the band's two branches lie 4.9 meV apart. The edge lies 0.011 Å⁻¹ from Γ, where time reversal makes them meet, and 1.5 meV lower than the band there. Near Γ they part by 2αk, with a linear coefficient α of 0.23 eV Å across [0 0 1] and next to nothing along it. The spins circle round the point at right angles to k, in Rashba's pattern. Their component along any one axis makes up at most 50% of their squared length, with each direction of k weighted by its splitting squared. Rashba's pattern makes up 100% of the spins' squared length, with the same weights."]}, "run_times": {"this_property": ["r²SCAN+SOC single point with band energies (10 atoms, 4×4×4 k-mesh, with a search for the band edges over many further k-points): 3.8 min on 16 vCPUs (Intel Xeon)."]}}